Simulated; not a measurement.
{"formula": "Zr2Rh", "space_group": "I4/mmm", "property": "orbital make-up of the electronic states", "method": {"name": "r²SCAN, with Löwdin's projections of the states", "program": "our DFT code", "known_error": "In our tests on 61 crystals, our DFT code and VASP agreed within 0.05 eV on a centre and 1 point on a share nine times in ten, but another choice of orbitals often changes a share by 10 to 60% of itself, and typically moves a centre by 0.1 eV, or by 0.3 for an early metal's d and 0.7 for a metal's p."}, "notes": ["Our DFT code projects the states on free atoms' orbitals, made orthogonal by Löwdin's method, and our own script averages over energy, so counts and shares are approximate.", "A shell's centre is the mean energy of the middle 80% of its filled states, over all its element's atoms, and its marks are the means around their 10% and 90% points. Its count includes its share of the bonds, so a formally empty shell has one too.", "Energies are from the Fermi level, and states are counted down to −12 eV, or −17 for Zr 4d. A shell may have gaps between its marks, so its centre is a mean and needn't be a level. Weight in a distant band can pull a mark far out, and the centre too.", "Densities of states are of both spins, and are converged to about 5%, except beside narrow peaks and in dips. Those at the Fermi level are averaged over about 0.1 eV, so beside a steep edge they take in its tail.", "The rest of the states lies in shells that aren't named, such as most elements' outer s, or in no orbital, as between the atoms. Most metals' empty p shells aren't projected on, so their neighbours' counts and shares take in part of that weight."], "values": {"filled_shells": {"Zr 4d": {"electrons_per_atom": 3.0, "centre_eV": -1.86, "lower_mark_eV": -3.9, "upper_mark_eV": -0.4}, "Rh 4d": {"electrons_per_atom": 8.3, "centre_eV": -3.03, "lower_mark_eV": -4.0, "upper_mark_eV": -1.4}}, "states_at_the_fermi_level_per_eV_per_atom": 0.73, "mean_states_per_eV_per_atom_in_ranges_from_the_fermi_level": {"−1.5 to 0 eV": 0.98, "−0.3 to 0 eV": 0.76, "0 to 0.3 eV": 0.71, "0 to 1.5 eV": 0.91}, "shares_at_the_fermi_level_percent": {"Zr 4d": 57, "Rh 4d": 27, "the rest": 16}, "states_at_the_fermi_level_per_eV_per_atom_of_its_element": {"Zr 4d": 0.62, "Rh 4d": 0.59}}, "structure": {"cell": {"a": 3.302, "c": 10.598}, "sites": [["Zr", "4e", 0, 0, 0.3457], ["Rh", "2a", 0, 0, 0]], "relaxed_in": "r²SCAN", "starting_structure": "a calculated one from the Alexandria database"}, "ground_state": {"method": "r²SCAN", "program": "our DFT code", "energy_above_hull_meV_per_atom": 0, "magnetic_order": "none"}, "notes_on_the_results": {"notes": ["Within 1.5 eV of the Fermi level the density of states, per eV and atom and averaged over about 0.1 eV, is highest (1.92) at +1.35 eV. Within 1.5 eV of the Fermi level it is lowest (0.51) at +0.55 eV."]}, "run_times": {"this_property": ["Our DFT code, r²SCAN single point with density of states (3 atoms, 11×11×11 k-mesh, 21×21×21 k-mesh for the density of states): 16 s on 4 vCPUs (AMD EPYC)."]}}